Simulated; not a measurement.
{"formula": "Rb2Sb4S7", "space_group": "P-1", "property": "relaxed structure and formation energy", "method": {"name": "r²SCAN+rVV10", "program": "dft", "known_error": "On compounds with a large volume per atom in our tests, it missed measured formation enthalpies by 0.06 eV per atom and volumes by 1.7% on average. Its competing phases and elements may have used any of our builds. Put on one zero, their energies agreed within 0.13 meV per atom in nine of ten, but about one magnetic run in fifty ended in another state."}, "notes": ["The values with spin–orbit coupling rest on a further run, with no atom moved. All the others leave it out.", "The hull is built from a list of measured and predicted phases of these elements, in the same method. Most of those were relaxed by a learned potential and then loosely by DFT, which in a few left the potential's cell as it was.", "A label such as Rb1 counts that element's sites, in the structure's order.", "The formation energy is relative to bcc Rb, rhombohedral Sb and orthorhombic S₈.", "The gap in r²SCAN+rVV10 is typically 20 to 30% too narrow, by our tests."], "structure": {"cell": {"a": 7.879, "b": 9.524, "c": 11.21, "alpha": 83.46, "beta": 84.52, "gamma": 70.67}, "sites": [["Rb", "2i", 0.1183, 0.216, 0.4504], ["Rb", "2i", 0.2333, 0.7986, 0.8772], ["Sb", "2i", -0.014, 0.3047, 0.7675], ["Sb", "2i", 0.2392, 0.3417, 0.0379], ["Sb", "2i", 0.3553, 0.9157, 0.1713], ["Sb", "2i", 0.4607, 0.4752, 0.662], ["S", "2i", 0.0366, 0.5552, 0.8379], ["S", "2i", 0.0682, 0.9473, 0.2857], ["S", "2i", 0.1372, 0.1546, 0.9482], ["S", "2i", 0.2741, 0.5248, 0.4674], ["S", "2i", 0.3215, 0.6042, 0.1445], ["S", "2i", 0.3879, 0.1554, 0.2121], ["S", "2i", 0.453, 0.2177, 0.6617]], "relaxed_in": "r²SCAN+rVV10", "before_relaxation": {"source": "a calculated one from the Materials Project", "space_group": "P-1", "cell": {"a": 7.802, "b": 9.632, "c": 11.536, "alpha": 80.28, "beta": 85.44, "gamma": 77.11}, "sites": [["Rb", "2i", 0.0768, 0.2342, 0.441], ["Rb", "2i", 0.2333, 0.8307, 0.8879], ["Sb", "2i", 0.0019, 0.3122, 0.7688], ["Sb", "2i", 0.2291, 0.3625, 0.0472], ["Sb", "2i", 0.3373, 0.9357, 0.1845], ["Sb", "2i", 0.4721, 0.4444, 0.659], ["S", "2i", 0.0477, 0.5672, 0.8432], ["S", "2i", 0.0506, 0.9341, 0.2866], ["S", "2i", 0.1433, 0.1717, 0.951], ["S", "2i", 0.2782, 0.512, 0.4708], ["S", "2i", 0.2997, 0.6277, 0.1549], ["S", "2i", 0.3649, 0.176, 0.2226], ["S", "2i", 0.4778, 0.1881, 0.6483]]}}, "values": {"formation_energy_eV_per_atom": -0.656, "energy_above_hull_meV_per_atom": 14, "cohesive_energy_eV_per_atom": 3.3, "band_gap_eV": 2.22, "gap_is_direct": false, "least_direct_gap_eV": 2.26, "density_g_per_cm3": 3.72, "volume_Å3_per_atom": 30.27, "magnetic_order": "none", "formation_energy_with_spin_orbit_eV_per_atom": -0.65, "band_gap_with_spin_orbit_eV": 2.19, "least_direct_gap_with_spin_orbit_eV": 2.22, "dimensions_of_bonding": 3, "is_polar": false, "nearest_neighbours_Å": {"Sb–S": 2.43, "Rb–S": 3.21}, "neighbours": {"Rb1": "7 S at 3.23 to 3.75 Å and 1 Sb at 3.72 Å", "Rb2": "6 S at 3.21 to 3.39 Å", "Sb1 and Sb4": "4 S at 2.43 to 2.78 Å [SbS₄, with angles of 84 to 176°]", "Sb2": "5 S (3 at 2.44 to 2.57 and 2 at 3.03 to 3.16 Å)", "Sb3": "4 S (1 at 2.44, 2 at 2.48 and 1 at 3.11 Å) [SbS₃ trigonal pyramid; 1 more S at 3.36 Å]", "S1": "3 Sb (1 at 2.44, 1 at 2.76 and 1 at 3.03 Å) and 2 Rb at 3.27 and 3.75 Å", "S2": "2 Sb at 2.44 and 2.71 Å (98° apart) and 3 Rb (1 at 3.29, 1 at 3.46 and 1 at 3.60 Å)", "S3, S4 and S6": "2 Sb at 2.43 to 2.66 Å (91 to 105° apart) and 2 Rb at 3.21 to 3.57 Å", "S5": "4 Sb (1 at 2.44, 1 at 2.78 and 2 at 3.11 to 3.16 Å, the nearest two 105° apart) and 1 Rb at 3.34 Å", "S7": "2 Sb at 2.47 and 2.48 Å (102° apart) and 1 Rb at 3.71 Å"}, "shortest_distances_of_other_pairs_Å": {"Sb–Sb": 3.63}, "lowest_mixture_of_other_formulas": [{"formula": "RbSb5S8", "space_group": "Pc", "share_of_atoms": 0.538, "formation_energy_eV_per_atom": -0.49, "structure_is_by_analogy": true}, {"formula": "RbSbS2", "space_group": "P-1", "share_of_atoms": 0.462, "formation_energy_eV_per_atom": -0.873, "structure_is_from": "the Materials Project"}], "energy_above_that_mixture_meV_per_atom": 10}, "measured": ["Measured on Rb2Sb4S7 (P21/c): volume 28.39 Å³/atom (diffraction)."], "notes_on_the_results": {"notes": ["DFT reaches this structure both by itself and after a learned potential has taken the relaxation's first steps. No distortion of lower symmetry was looked for, except any that an order of spins or orbitals brings, so the crystal may be unstable against one.", "Through its 4 S, Sb1 shares edges with 3 Sb, and a corner with 1 Sb (Sb–S–Sb 105°). Through its 5 S, Sb2 shares edges with 3 Sb, and corners with 3 Sb (Sb–S–Sb 105 to 162°). Through their 4 S, Sb3 and Sb4 each share edges with 2 Sb, and corners with 2 Sb (Sb–S–Sb 105 to 162°). That count leaves out Rb.", "The crystal lies 14 meV per atom above another structure of this formula, one built by analogy with a form of K₂Sb₄S₇, in space group C2/c. That structure has a formation energy of −0.670 eV per atom and 28.2 Å³ per atom, and is listed with 26 atoms in its primitive cell. On its own mesh of k-points, that structure's gap is 1.7 eV in r²SCAN+rVV10.", "No moments survive from a start with parallel spins.", "The band gap is indirect, from the zone-boundary point k = (0, 0.5, 0.5) to a point near k = (0.45, 0.28, 0.49). The least direct gap lies at a point near k = (0.48, 0.39, 0.49). Here k is in the reciprocal axes of the conventional cell."]}, "run_times": {"relaxation_and_ground_state": ["The learned potential PET-MAD, first guess at the structure, which DFT may not use (26 atoms): 19 s on 4 vCPUs (AMD EPYC).", "r²SCAN+rVV10 single point, 4 runs (26 atoms): from 9 s (12 k-points) to 19 s (60 k-points) on 16 vCPUs (AMD EPYC), summing to 56 s.", "r²SCAN+rVV10 relaxation, 3 runs (26 atoms): from 10 s (12 k-points, 2 steps) to 29 s (12 k-points, 10 steps) on 16 vCPUs (AMD EPYC), summing to 63 s.", "r²SCAN+rVV10 single point with band energies, 3 runs (26 atoms, 12 k-points): from 16 s (bands at 30 k-points) to 24 s (bands at 70 k-points) on 16 vCPUs (AMD EPYC), summing to 61 s.", "r²SCAN+rVV10+SOC single point with band energies (26 atoms, 12 k-points, bands at 15 k-points): 41 s on 16 vCPUs (AMD EPYC).", "Together these used 60 vCPU-minutes."]}}